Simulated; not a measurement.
{"fragment": "CH3C(CH2)NH2", "formula": "C3H7N", "face": "β-Mo₂N(001)", "about": "Part of a network of reactions for the thermal atomic layer deposition of Mo2N on itself. The slab was cut from the crystal at rev-vdW-DF2's lattice (a = 4.244, c = 7.987 Å), and is 10.3 Å thick, with its lowest 67% of atoms held and Mo and N outermost. In rev-vdW-DF2 it had the lowest surface energy of 12 endings with the film's own formula, of 8 low-index faces that aren't polar, each in its smallest cell. In rev-vdW-DF2's tests of this slab with Cl, CO and an adatom, a finer k-mesh than the energies' moved an energy of adsorption by up to 0.03 eV (1.3%), a wider cell (where the site was the same) by 0.01 eV (0.4%), and more held layers by 0.01 eV (0.6%), where the percentages are of those energies' mean size. In rev-vdW-DF2 3.5% of the bulk crystal's phonon modes are imaginary, down to 125i cm⁻¹, so it may distort, though this slab didn't. By that functional's static energies this ending would take up more N wherever the film is stable, so a lone fragment here binds to a face that would probably be partly covered. Vibrations are taken on a rigid slab, so by the reduced mass the stretch of a bond to one of its N, other than H's, can be a quarter or more too low. The film is taken to be this form of the crystal, though it may grow in another, or be amorphous.", "method": "Plane-wave PAW DFT. rev-vdW-DF2 made the structures and vibrations, from starts that learned potentials proposed, and r²SCAN+rVV10, optB88-vdW and RPBE are single points on those structures. optB88-vdW is close kin to rev-vdW-DF2, so their agreement shows little, and RPBE has no dispersion, so it binds large fragments too weakly. A star marks what is adsorbed. Each fragment is alone in its cell on a clean face, where a film that grows is crowded and rough. Energies are electronic, with no zero-point energy unless they say so. The slab is Mo72N36, with its lowest 72 atoms held, in a cell of 1.08 nm² by 27.5 Å, with a dipole correction. Its k-mesh is 2×2 shifted for structures and 3×3 shifted for energies, which are extrapolated from a Gaussian smearing of 0.2 eV. Each energy had a search for lower electronic states. rev-vdW-DF2's also tested for a magnet, and the other methods have spin only where it found one. Free molecules and solids were relaxed in rev-vdW-DF2 too, in cells and meshes of their own, and each method has one cutoff for them and the slab. Atoms count as bonded within 1.22 times the sum of their covalent radii plus 0.1 Å, and hollows of different stacking aren't told apart. Wavenumbers are with the slab held still, so by the reduced mass the stretch of a bond to one of its atoms is too low, by up to about half where that atom is much the lighter.", "search": "The learned potential PET-MAD relaxed 112 starts, which were made by docking it at random sites. It then tried 64 changes to the lowest. Another learned potential relaxed 144 more starts. DFT relaxed 5 of the proposed structures.", "known_errors": ["Against 9 binding energies of H, O and small molecules on Ru, Rh and Ir, derived from measurements, the mean absolute error was 0.33 eV (29% of the mean size) in rev-vdW-DF2, 0.49 (43%) in r²SCAN+rVV10, 0.33 (29%) in optB88-vdW and 0.29 (25%) in RPBE. In rev-vdW-DF2, all of them were too strong. RPBE's error is mostly that of NH₃ and two alkanes, which it binds too weakly or not at all. In rev-vdW-DF2, 7 differences between them of over 0.2 eV (0.61 on average) were 25% off, and 100% had the right sign. So rev-vdW-DF2 missed our pass mark (0.2 eV and 25%, with differences under 50% off and 85% right in sign). Trends between faces are barely tested. No measured case had a halogen, a precursor or a large ligand, or was on Mo or a compound.", "A random 75 early fragments were searched again, about three times as hard and from another seed. In rev-vdW-DF2 that found a state over 0.1 eV lower (3% of a mean formation energy) in 6 of them, by at most 0.8 eV. The larger ones among them had had about 50 to 65 starts on PET-MAD, where later ones have 112."], "adsorption_energy_eV": {"reaction": "CH3C(CH2)NH2(g) → CH3C(CH2)NH2*", "rev-vdW-DF2": -2.21, "r²SCAN+rVV10": -2.4, "optB88-vdW": -2.15, "RPBE": -0.74, "range": "1.66 eV, 89% of their mean size (0.25 eV without RPBE)", "signs": "agree"}, "formation_energy_eV": {"reaction": "3 CH4(g) + NH3(g) → CH3C(CH2)NH2* + 4 H2(g)", "rev-vdW-DF2": 1.03, "r²SCAN+rVV10": 1.24, "optB88-vdW": 1.07, "RPBE": 2.9, "range": "1.87 eV, 120% of their mean size (0.21 eV without RPBE)", "signs": "agree"}, "desorption": {"about": "Whole, by detailed balance with an ideal gas, assuming that every collision sticks with no barrier, on 15 sites a nm². It may react sooner. The adsorbate's atoms vibrate harmonically on a rigid slab, with imaginary modes and those under 50 cm⁻¹ raised to that, which understates the entropy of what is loosely bound.", "°C": [200, 300, 400], "rev-vdW-DF2_zero_point_change_on_adsorbing_eV": -0.01, "free_energy_of_adsorption_at_10_Pa_eV": {"rev-vdW-DF2": [-0.83, -0.53, -0.24], "r²SCAN+rVV10": [-1.02, -0.72, -0.43], "optB88-vdW": [-0.76, -0.47, -0.18], "RPBE": [0.64, 0.94, 1.23]}, "log10_rate_constant_per_s": {"rev-vdW-DF2": [-4.8, -0.7, 2.2], "r²SCAN+rVV10": [-6.8, -2.4, 0.7], "optB88-vdW": [-4.1, -0.1, 2.6], "RPBE": [10.9, 12.2, 13.1], "range": [17.7, 14.6, 12.4], "range_without_RPBE": [2.7, 2.3, 1.9]}}, "in_rev-vdW-DF2": {"bonded": "C to 2 Mo; H to 1 Mo; C to 1 Mo; N to 1 Mo", "bonds_to_the_slab_Å": {"C1–Mo(s)": [2.32, 2.32], "H2–Mo(s)": [2.13], "C4–Mo(s)": [2.31], "N9–Mo(s)": [2.21]}, "own_bonds_Å": {"C1–C4": 1.5, "C4–C5": 1.53, "C4–N9": 1.49}, "bader_charge_e": -0.69, "bader_charges_e": {"C1": -0.38, "C4": 0.07, "C5": 0.01, "N9": -1.02}, "work_function_eV": {"clean": 4.15, "with_it": 3.65}, "d_band_centre_of_the_bonded_atoms_when_clean_eV": -0.3, "largest_move_of_a_slab_atom_Å": 0.15, "wavenumbers_cm-1": "140 145 188 207 255 274 340 354 473 487 532 655 794 933 966 986 1019 1029 1119 1144 1225 1320 1346 1423 1430 1554 2568 2638 2852 2959 3002 3260 3379", "poses_and_their_eV_above_it_on_the_structures_mesh": [["C to 2 Mo; H to 1 Mo; C to 1 Mo; N to 1 Mo", 0.0], ["C to 2 Mo; C to 1 Mo; N to 1 Mo", 0.04], ["C to 1 Mo (×2); N to 1 Mo", 0.05], ["C to 2 Mo; C to 1 Mo; N to 1 Mo", 0.06], ["C to 2 Mo; H to 1 Mo (×2); C to 1 Mo (×2); N to 1 Mo", 0.15]], "structure_Å": "C1 0.00 0.00 1.42; H2 0.63 0.90 1.75; H3 0.48 -0.81 2.06; C4 -1.45 0.26 1.71; C5 -1.71 1.09 2.97; H6 -1.33 0.57 3.88; H7 -1.21 2.07 2.90; H8 -2.78 1.28 3.11; N9 -2.12 -1.07 1.79; H10 -3.07 -0.97 2.16; H11 -1.60 -1.73 2.39; Mo(s) 0.73 1.33 -0.34; Mo(s) 0.70 -1.49 -0.22; Mo(s) -2.18 1.33 -0.20; Mo(s) -2.25 -1.60 -0.36"}, "run_times": ["a search for a fragment's poses with the learned potential PET-MAD (119 atoms): 1,170 s on 16 vCPUs (Intel Xeon).", "relaxations with a learned potential, and not DFT (119 atoms): 21 s on one shared H100.", "rev-vdW-DF2 relaxation of a slab, 6 runs (108 to 119 atoms): 56 to 770 s each on 16 vCPUs (AMD EPYC, Intel Xeon).", "rev-vdW-DF2 single point on a slab, with a search for lower electronic states, 3 runs (108 to 119 atoms): 31 to 1,487 s each on 16 vCPUs (AMD EPYC, Intel Xeon).", "r²SCAN+rVV10 single point on a slab, with a search for lower electronic states, 2 runs (108 to 119 atoms): 227 to 491 s each on 16 vCPUs (AMD EPYC).", "optB88-vdW single point on a slab, with a search for lower electronic states, 2 runs (108 to 119 atoms): 88 to 95 s each on 16 vCPUs (AMD EPYC, Intel Xeon).", "RPBE single point on a slab, with a search for lower electronic states, 2 runs (108 to 119 atoms): 122 to 129 s each on 16 vCPUs (AMD EPYC, Intel Xeon).", "rev-vdW-DF2 force constants of an adsorbate by finite differences in the DFT code, 2 runs (119 atoms): 781 to 1,680 s each on 16 vCPUs (AMD EPYC, Intel Xeon)."]}